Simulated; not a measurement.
{"formula": "Na6O(SeO4)2", "space_group": "Fm-3m", "property": "spin–orbit splittings at the band edges", "method": {"name": "r²SCAN with spin–orbit coupling", "program": "dft", "known_error": "In our tests on 11 semiconductors with no atom heavier than tellurium, r²SCAN's split-off energies were typically 5% under the measured ones (in Carrier and Wei, arXiv:cond-mat/0403409), while its gaps are usually too narrow, and its spin splittings have had only one test against measurement (Sakano et al., arXiv:1205.3005)."}, "notes": ["The bands, and so the gap, were made self-consistent with spin–orbit coupling, with no atom moved.", "The crystal has an inversion, which with time reversal keeps every level twofold, so no band's spins are split.", "The remaining notes are on the crystal's structure and ground state.", "The gap in r²SCAN is typically 20 to 30% too narrow, by our tests."], "caution": "The crystal's structure or ground state is in some doubt; see the notes after the results.", "structure": {"cell": {"a": 9.894}, "sites": [["Na", "24e", 0.2369, 0, 0], ["Se", "8c", 0.25, 0.25, 0.25], ["O", "4a", 0, 0, 0], ["O", "32f", 0.346, 0.346, 0.346]], "relaxed_in": "r²SCAN", "starting_structure": "a calculated one from the Open Quantum Materials Database"}, "values": {"r²SCAN_gap_without_the_coupling_eV": 2.21, "r²SCAN_gap_with_the_coupling_eV": 2.2, "valence_top_at": "X", "conduction_bottom_at": "Γ", "valence_spin_splitting_meV": 0, "valence_spin_splitting_coefficient_α_eV_Å": 0, "conduction_spin_splitting_meV": 0, "conduction_spin_splitting_coefficient_α_eV_Å": 0}, "ground_state": {"method": "r²SCAN", "program": "dft", "energy_above_hull_meV_per_atom": 14, "magnetic_order": "none"}, "notes_on_the_results": {"notes": ["Without the coupling, the valence edge at X has three levels within 80 meV. With it, the second pair of levels there lies 15 meV lower than the first, and the third 90 meV lower. The closest fit to one threefold level has a split-off energy of 25 meV. That doesn't count as a value, since unrelated levels can fit so small an energy by chance.", "Without the coupling, the conduction edge isn't a threefold level that lies clear of the other bands, so it gets no split-off energy.", "The remaining notes are on the crystal's structure and ground state.", "Another structure of this formula, one from the Materials Project in space group Pnma, lies 11 meV per atom below the crystal."]}, "run_times": {"this_property": ["r²SCAN+SOC single point with band energies (17 atoms, 4×4×4 k-mesh, with a search for the band edges over many further k-points): 11 s on 16 vCPUs (Intel Xeon)."]}}